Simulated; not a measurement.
{"formula": "Ca2Nb2O7", "space_group": "P-1", "property": "dielectric response", "method": {"name": "r²SCAN perturbation theory, at 0 K", "program": "dft", "known_error": "In our tests against measurements, in r²SCAN, electronic permittivities under 5, in transition metals' compounds, were typically 10% off (4 crystals), and static ones under 20 were 4% off (85, mostly measured at room temperature)."}, "notes": ["The indices and the reflectance, at normal incidence, hold well below the gap and above the vibrations, and the polarisability is by Clausius and Mossotti's relation. A single permittivity is a mean over directions, and the single index and the reflectance follow from the mean electronic permittivity. The principal indices are listed lowest first, and the birefringence is their spread.", "Tensors have x along a and y in the plane of a and b, and a Born tensor is that of the atom at its site's listed position, with a row for each direction of the field. An element's sites are numbered in the structure's order.", "The listed frequencies are harmonic, at Γ and transverse, with each degenerate set given once. Stability away from Γ wasn't calculated.", "The remaining notes are on the crystal's structure and ground state.", "In a wide-gap oxide of Ti, V, Nb, Ta, Mo or W, the gap in r²SCAN is typically 0 to 15% below the measured edge of absorption, by our tests."], "values": {"static_permittivity": 10.3, "electronic_permittivity": 3.47, "ionic_permittivity": 6.88, "refractive_index": 1.86, "principal_refractive_indices": [1.802, 1.859, 1.925], "birefringence": 0.123, "reflectance_below_the_gap": 0.091, "electronic_polarisability_Å3_per_formula_unit": 17.5, "static_permittivity_tensor": [[12.6, -0.89, -0.99], [-0.89, 9.2, 0.7], [-0.99, 0.7, 9.25]], "electronic_permittivity_tensor": [[3.58, -0.13, -0.09], [-0.13, 3.32, 0.1], [-0.09, 0.1, 3.51]], "born_charges_e": [{"site": "Ca1", "mean": 2.75, "tensor": [[2.81, 0.04, 0.06], [0, 2.8, -0.08], [0.25, 0.03, 2.64]]}, {"site": "Ca2", "mean": 2.68, "tensor": [[2.52, 0.12, 0.11], [0.16, 2.54, 0.04], [-0.1, -0.03, 2.99]]}, {"site": "Nb1", "mean": 4.69, "tensor": [[5.5, -0.55, -0.71], [-1.04, 4.03, 0.78], [-0.8, 0.38, 4.53]]}, {"site": "Nb2", "mean": 4.04, "tensor": [[4.24, -0.23, -0.26], [0.12, 3.64, -0.09], [-0.17, 0.21, 4.25]]}, {"site": "O1", "mean": -2.14, "tensor": [[-2.81, 0.74, 0.87], [0.78, -2.48, -0.07], [0.94, -0.14, -1.13]]}, {"site": "O2", "mean": -1.95, "tensor": [[-2.55, -0.77, 0.86], [-0.76, -1.75, 0.49], [0.95, 0.54, -1.56]]}, {"site": "O3", "mean": -1.85, "tensor": [[-1.55, 0.7, -0.66], [0.64, -1.86, 0.84], [-0.6, 0.78, -2.16]]}, {"site": "O4", "mean": -2.01, "tensor": [[-1.45, -0.5, -0.17], [-0.59, -2.15, -1.0], [-0.35, -0.86, -2.43]]}, {"site": "O5", "mean": -2.06, "tensor": [[-1.79, -0.49, -0.67], [-0.48, -1.94, -0.72], [-0.78, -0.82, -2.45]]}, {"site": "O6", "mean": -1.99, "tensor": [[-2.14, 0.35, -0.96], [0.43, -1.14, 0.44], [-0.7, 0.46, -2.7]]}, {"site": "O7", "mean": -2.16, "tensor": [[-2.8, 0.57, 1.53], [0.75, -1.7, -0.63], [1.36, -0.54, -1.98]]}], "infrared_active_frequencies_cm-1": [76, 115, 134, 146, 162, 172, 181, 187, 212, 219, 241, 243, 263, 278, 280, 304, 310, 343, 355, 370, 383, 440, 550, 605, 695, 715, 745, 800, 839, 849], "permittivity_that_each_adds": [0.01, 0.05, 0.34, 0.06, 0.14, 0.67, 0.45, 0.33, 0.36, 0.6, 0.28, 0.43, 0.22, 0.11, 0.17, 0.08, 0.65, 0.08, 0.03, 0.17, 0.04, 0.11, 0.46, 0.33, 0.34, 0.07, 0.19, 0.06, 0.04, 0.01], "other_optical_frequencies_cm-1": [75, 97, 103, 112, 132, 135, 146, 165, 173, 180, 199, 214, 227, 231, 248, 260, 273, 293, 308, 327, 346, 352, 365, 403, 452, 537, 678, 693, 727, 747, 805, 862, 867], "highest_polar_longitudinal_frequency_cm-1": 891}, "measured": ["Measured on Ca2Nb2O7 (phase not stated): refractive index 2.17 (single crystal, greatest principal value).", "Measured on Ca2Nb2O7 (P21): refractive index 2.16 (single crystal, middle principal value).", "Measured on Ca2Nb2O7 (phase not stated): refractive index 2.16 (single crystal, middle principal value).", "Measured on Ca2Nb2O7 (monoclinic, P21): static permittivity 45 (constant strain, 11 component).", "Measured on Ca2Nb2O7 (P21): static permittivity 45 (298 K, approximate, at 50 MHz)."], "structure": {"cell": {"a": 6.922, "b": 7.282, "c": 7.302, "alpha": 82.17, "beta": 80, "gamma": 64.12}, "sites": [["Ca", "2i", 0.2417, 0.3467, 0.3411], ["Ca", "2i", 0.252, 0.743, 0.9678], ["Nb", "2i", 0.2342, 0.8429, 0.453], ["Nb", "2i", 0.2898, 0.2426, 0.839], ["O", "2i", 0.0494, 0.14, 0.4248], ["O", "2i", 0.1325, 0.1065, 0.9638], ["O", "2i", 0.1338, 0.4245, 0.6647], ["O", "2i", 0.2769, 0.6627, 0.2838], ["O", "2i", 0.3421, 0.3789, 0.0114], ["O", "2i", 0.3853, 0.7445, 0.6529], ["O", "2i", 0.4521, 0.9438, 0.2898]], "relaxed_in": "r²SCAN", "starting_structure": "a guess, made by putting other elements into another crystal's structure, and relaxing or resizing it with learned potentials"}, "ground_state": {"method": "r²SCAN", "program": "dft", "energy_above_hull_meV_per_atom": 62, "magnetic_order": "none"}, "notes_on_the_results": {"notes": ["Of the 6.88 that the ions add to the mean permittivity, 0.67 comes from the vibration at 172 cm⁻¹ (kinetic energy 64% Ca, 18% Nb and 18% O), 0.65 from that at 310 cm⁻¹ (61% O and 30% Ca) and 0.60 from that at 219 cm⁻¹ (68% O and 27% Ca). The lowest vibration that adds 0.1 or more is at 134 cm⁻¹ (54% Ca, 26% Nb and 20% O), and adds 0.34. The polar vibrations' mean frequency, weighted by what each adds and taken over inverse squares, is 232 cm⁻¹.", "The lowest optical vibration's kinetic energy is 45% Nb, 34% O and 20% Ca, and the highest one's 93% O.", "The structure's symmetry forbids piezoelectricity.", "The remaining notes are on the crystal's structure and ground state.", "The crystal lies 62 meV per atom above another structure of this formula, in space group Pna2_1."]}, "run_times": {"this_property": ["r²SCAN DFPT Γ-point phonons, permittivity and Born charges with their ground state (22 atoms, 36 k-points, further k-points of its own for the field's response): 2.6 min on 16 vCPUs (Intel Xeon)."]}}